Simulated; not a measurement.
{"formula": "CuC5O2N2H3Br", "space_group": "Pmc2_1", "property": "magnetic moments under pressure", "method": {"name": "r²SCAN+rVV10, from cells of slightly less and more volume with the shape and atoms relaxed, at 0 K", "program": "dft", "known_error": "In our tests of r²SCAN on three strongly magnetic metals, the net moment's fall with pressure was within 12% of the measured one in two of them, but three times too small in YFe₂, and in 29 crystals whose d ln m/d ln V was 1 or more, another meta-GGA found no magnetic order in half, and typically differed by a factor of two in the rest."}, "notes": ["Its molecules, chains or layers are only weakly bound to one another, so the modulus, and any slope per GPa, is rough.", "The remaining notes are on the crystal's structure and ground state.", "r²SCAN binds monovalent Cu in oxides too weakly against divalent Cu and the metal, by about 0.1 eV for each Cu atom in our test against measurement. So it makes Cu₂O unstable against CuO and Cu, though the real one is stable. r²SCAN binds monovalent Cu in halides too weakly against divalent Cu and the metal, by 0.3 to 0.5 eV for each Cu atom in our tests against measurement. So it makes the real CuCl, CuBr and CuI unstable, and halides with less Cu too stable.", "Without a U, r²SCAN+rVV10 can turn an insulating salt or complex with moments into a metal.", "r²SCAN+rVV10 can give a metal moments that are too large, or that the real one lacks, and can choose the wrong order."], "caution": "Some of these results are doubtful; see the notes after them.", "values": {"log_moment_slope_with_log_volume": 0.03, "hydrostatic_bulk_modulus_GPa": 21.4}, "structure": {"cell": {"a": 5.634, "b": 6.397, "c": 9.296}, "sites": [["Cu", "2a", 0, -0.0101, 0], ["C", "2b", 0.5, 0.0899, 0.0311], ["C", "2b", 0.5, 0.1224, 0.4627], ["C", "2b", 0.5, 0.4601, 0.1633], ["C", "4c", 0.2929, 0.3609, 0.1268], ["O", "4c", 0.2994, 0.2021, 0.4387], ["N", "4c", 0.2908, 0.1759, 0.0606], ["H", "2b", 0.5, 0.3911, 0.7184], ["H", "4c", 0.129, 0.4354, 0.1535], ["Br", "2a", 0, 0.1735, 0.7534]], "relaxed_in": "r²SCAN+rVV10", "starting_structure": "a measured one from the Crystallography Open Database"}, "ground_state": {"method": "r²SCAN+rVV10", "program": "dft", "energy_above_hull_meV_per_atom": 249, "magnetic_order": "ferromagnetic", "kind_of_order_is_decided_in_this_method": false}, "notes_on_the_results": {"notes": ["With 2% less and more volume (steps of 0.02 in ln V), and the shape and atoms relaxed, in the same magnetic order, the pressure changes by +0.46 and −0.40 GPa, which is a bulk modulus of 21.4 GPa. Each 1% of volume changes a by 0.07%, b by 0.70% and c by 0.22%.", "The integral of the spin density's size, which is 0.08 μB per atom, changes by −0.07% when squeezed and by +0.06% when stretched, so d ln m/d ln V is 0.03. The net moment doesn't change.", "Its elastic constants didn't settle whether the structure is mechanically stable, and these results are for it with its symmetry kept.", "The remaining notes are on the crystal's structure and ground state.", "Its cell's a ends 6% longer than in the measured structure from which it began, which is beyond the usual error.", "The magnetic order is undecided, since the lowest states are too close to rank with confidence.", "The ground state's Fermi level lies about 0.5 eV below a gap of about 1.0 eV, with 2 holes between them for every 28 atoms."]}, "run_times": {"this_property": ["r²SCAN+rVV10 relaxation in a fixed cell, 6 runs (28 atoms, 280 k-points, spin-polarised): from 80 s (3 steps) to 2.5 min (7 steps) on 16 vCPUs (AMD EPYC), summing to 11 min."]}}